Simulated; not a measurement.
{"formula": "PbZrF6", "space_group": "Fm-3m", "property": "effective masses", "method": {"name": "r²SCAN without spin–orbit coupling or phonons, as the bare bands' conductivity masses, averaged over each edge's carriers at 300 K", "program": "The DFT code and BoltzTraP2 26.3.1", "known_error": "Without spin–orbit coupling, masses in compounds of Tl, Pb, Bi, Po or At can be far off, and in our tests on two lead chalcogenides were about four times the measured ones or more."}, "notes": ["The distance to the next band is the least at one k-point, among the states within 0.1 eV of the edge.", "Spin–orbit coupling on its heavy atoms can change the masses markedly.", "The remaining notes are on the crystal's structure and ground state.", "The gap of a halide in r²SCAN is typically 25 to 35% too narrow, by our tests.", "With spin–orbit coupling a gap in r²SCAN is usually too narrow, so it needn't be nearer the real one than the gap without."], "caution": "The crystal's structure or ground state is in some doubt; see the notes after the results.", "values": {"electron_mass_mₑ": 1.5, "electron_density_of_states_mass_mₑ": 3.4, "effective_density_of_conduction_states_at_300_K_per_cm3": 1.6e+20, "conduction_bottom_at": "L", "distance_to_the_next_conduction_band_eV": 0.21, "hole_mass_mₑ": 0.78, "hole_density_of_states_mass_mₑ": 1.9, "effective_density_of_valence_states_at_300_K_per_cm3": 6.5e+19, "valence_top_at": "L", "distance_to_the_next_valence_band_eV": 1.55}, "structure": {"cell": {"a": 8.946}, "sites": [["Pb", "4a", 0, 0, 0], ["Zr", "4b", 0.5, 0.5, 0.5], ["F", "24e", 0.2746, 0, 0]], "relaxed_in": "r²SCAN", "starting_structure": "a calculated one from the Open Quantum Materials Database"}, "ground_state": {"method": "r²SCAN", "program": "dft", "energy_above_hull_meV_per_atom": 67, "magnetic_order": "none"}, "notes_on_the_results": {"notes": ["The remaining notes are on the crystal's structure and ground state.", "The crystal lies 67 meV per atom above another structure of this formula, one from the Materials Project in space group Cmme."]}, "run_times": {"this_property": ["r²SCAN single point with band energies, 3 runs (8 atoms, 4×4×4 k-mesh): from 7 s (bands at 20 k-points) to 10 s (bands at 81 k-points) on 4 vCPUs (Intel Xeon), summing to 27 s.", "r²SCAN single point with band energies, 2 runs (8 atoms, 4×4×4 k-mesh, bands at 320 k-points): 8 to 9 s each on 16 vCPUs (Intel Xeon).", "BoltzTraP2, band interpolation and Boltzmann transport (8 atoms, 4 bands, 167 irreducible k-points): 5 s on 4 vCPUs (AMD EPYC).", "Together these used 6.7 vCPU-minutes."]}}